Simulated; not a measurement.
{"formula": "MoCo2Ir", "space_group": "Amm2", "property": "magnetic ground state among collinear orders", "method": {"name": "r²SCAN", "program": "dft", "known_error": "On metals of V to Ni other than oxides and halides in our tests, it told rightly whether a magnet has a net moment or is an antiferromagnet in 82 of 96, made strong magnets' net moments 14% too large on average, and gave moments to 13 of 22 that have no magnetic order. Its competing phases and elements may have used any of our builds. Put on one zero, their energies agreed within 0.13 meV per atom in nine of ten, but about one magnetic run in fifty ended in another state."}, "notes": ["The moments are spins alone, and a site's is that within a sphere whose radius is about 0.4 of its atom's shortest bond.", "A label such as Mo1 counts that element's sites, in the structure's order.", "The values with spin–orbit coupling rest on a further run, with no atom moved and the spins started along c. All the others leave it out.", "r²SCAN puts the magnetic metals Cr, Fe and Co too low in energy beside many of their compounds, so one that has been made can seem unstable, most of all where that element is among its competing phases.", "Plain r²SCAN's moments in the antiferromagnetic metals that we tested were about right where the measured ones are large, but 1 to 2 μB too high where those are about 2 μB or less. Plain r²SCAN also gives moments, small or large, to many metals that have no magnetic order."], "caution": "Some of these results are doubtful; see the notes after them.", "values": {"magnetic_order": "antiferromagnetic", "kind_of_order_is_decided_in_this_method": true, "net_moment_μB_per_formula_unit": 0.0, "site_moments_μB": {"Mo1": [0.08, -0.08], "Co1": [1.26, -1.26], "Co2": [1.23, -1.23], "Co3": [1.53, -1.53], "Ir": [0.04, -0.04]}, "with_spin_orbit": {"sizes_of_spin_moments_μB": {"Co": {"from": 1.22, "to": 1.52}}}, "without_it_on_the_same_k_points": {"sizes_of_spin_moments_μB": {"Co": {"from": 1.23, "to": 1.53}}}, "list_of_orders": [{"order": "spins opposed in none of the Co2–Co3 pairs at 2.57 Å, all of the Co1–Co3 pairs at 2.62 Å, none at 2.64 Å and none of the Co1–Co1 pairs at 4.21 Å", "energy_meV_per_magnetic_atom": -16.8}, {"order": "the ground state's order (spins opposed in none of the Co2–Co3 pairs at 2.57 Å, none of the Co1–Co3 pairs at 2.62 Å, all at 2.64 Å and none of the Co1–Co1 pairs at 4.21 Å)", "energy_meV_per_magnetic_atom": -15.3}, {"order": "parallel spins", "energy_meV_per_magnetic_atom": 0}, {"order": "spins opposed in all of the Co2–Co3 pairs at 2.57 Å, all of the Co1–Co3 pairs at 2.62 Å, none at 2.64 Å and none of the Co1–Co1 pairs at 4.21 Å", "energy_meV_per_magnetic_atom": 30}]}, "structure": {"cell": {"a": 4.208, "b": 5.314, "c": 9.093}, "sites": [["Mo", "2a", 0, 0, 0], ["Mo", "2b", 0.5, 0, 0.3371], ["Co", "2a", 0, 0, 0.504], ["Co", "2b", 0.5, 0, 0.838], ["Co", "4d", 0, 0.2462, 0.7572], ["Ir", "4e", 0.5, 0.2429, 0.5902]], "relaxed_in": "r²SCAN", "starting_structure": "a calculated one from the Open Quantum Materials Database"}, "ground_state": {"method": "r²SCAN", "program": "dft", "energy_above_hull_meV_per_atom": 107}, "notes_on_the_results": {"notes": ["By their coarse meshes of k-points, the list's energies can be several meV off.", "Spins are parallel out to 2.62 Å, and opposed in all of the Co1–Co3 pairs at 2.65 Å and in none of the Co3–Co3 pairs at 2.70 Å.", "This is the lowest state found from 16 collinear starts. The list's distances and energies, per Co, are from rougher runs with fewer k-points, on the structure relaxed from parallel spins. With the two compared states relaxed and with the full k-points, this state lies 21 meV per Co below parallel spins. The order that is lowest in the list has no final run to set against this one, so the pattern of the opposed spins is in doubt. The list leaves out further states, from +10.8 up."]}}